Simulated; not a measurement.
{"property": "formation energy and charge levels of a defect in a 2D semiconductor or insulator", "host": "monolayer SnS₂ (1T)", "formula": "SnS2", "defect": "Ti on a site of Sn", "symbol": "Ti_Sn", "series": ["Atoms on a site of Sn, in monolayer SnS₂, with what is put in changing", "Monolayers with Ti on the site of a cation, with the host changing"], "method": "Plane-wave PAW DFT in our DFT code, on a free-standing monolayer that repeats only in its plane, with no symmetry and no vibrations. r²SCAN+rVV10 made 73 rough relaxations in a cell of 36 sites at one k-point, from different sites, remade bonds, random moves and net spins, and from the lowest neutral shapes among 120 relaxations in a learned potential. The search had no starts from the learned potential PET-MAD. In 3,051 other cases its starts gave a neutral form over 0.1 eV (4% of a typical gap) below the other first starts' in 1.0%, and such a form of another defect in 2.4%. That test covered only neutral states. r²SCAN+rVV10 relaxed the lowest few at each charge in the main cell of 108 sites at Γ, and HSE06, which has no dispersion here, relaxed the lowest few of those, and each charge's shape at the next. r²SCAN+rVV10 also tried HSE06's lowest. rev-vdW-DF2 relaxed only r²SCAN+rVV10's lowest, or failing that HSE06's. Each of these three functionals has its own lattice, which is held. Forces were brought under 0.025 eV/Å. The charges from −2 to +2 were tried. The screened hybrid is a single point on HSE06's structure. It is r²SCAN with a share of exact exchange that follows the sheet's calculated screening, from 13% at short range to 100% at long range. Spin–orbit coupling is only in the values that name it, which are single points with any moment along the normal. Each listed charge's lowest state in the main cell was tested by our DFT code's search for lower electronic states. A charged cell is corrected to a lone defect by our own form of the dielectric-slab correction (after Komsa and others, Phys. Rev. X 4, 031044), with r²SCAN+rVV10's static polarisabilities and the far atoms' potentials.", "lab_check_and_known_error": "This kind missed its lab check for levels, sites and ionisation energies, and passed it for the type of doping. The levels were measured by tunnelling in Mo and W dichalcogenides on substrates, while these sheets are free, and are themselves uncertain by 0.1 to 0.35 eV. With spin–orbit shifts added, HSE06's one-electron levels missed 21 measured depths by 0.30 eV on average (14% of the gap, against a mark of 10%), mostly by being shallower, and ordered 87% of clearly different pairs rightly. Its charge transition levels missed 12 by 0.29 eV (15%), the screened hybrid's by 0.27 (14%), and both ordered only 55% rightly. HSE06 had the measured type of doping in 24 of 26 cases, and the site, shape or spin in 10 of 14, some of them measured on thicker crystals, and two hosts' ionisation energies missed by 3% on average. Before doubtful measurements were set aside those were 25 of 29, 10 of 15 and, for three hosts, 6%. No formation energy was checked against a measurement. In r²SCAN+rVV10, and mostly in Mo and W dichalcogenides, a cell about twice as large moved formation energies and levels by 0.02 eV on average (under 1% of the mean energy or gap), though a shallow carrier's can move by 0.2. In that functional VASP repeated 49 formation energies to 0.02 eV on average (0.7% of their mean size), and 99 levels to under 0.01 eV (0.3% of the gap). In 59 cases from across this kind, a search with three times the starts found an HSE06 state that was over 0.1 eV lower (4% of a typical gap) at 10 of 195 charges, by up to 0.85 eV, though at none in a Mo or W dichalcogenide.", "definitions": "A defect counts as named while its guests stay near their sites and no other atom leaves its own by most of a bond. Other defects of the same atoms, such as swaps, weren't searched in full. Charge transition levels are thermodynamic, between the lowest shapes and spins found at each charge, and include the weakly screened energy of charging a sheet in vacuum. Of the band gaps, only the screened hybrid's and G₀W₀'s have that energy too, so a level just beyond another method's edge (a negative depth) can be inside a free sheet's gap. The screened hybrid's depths can be a few tenths of an eV too large, as its gap is mostly wider than G₀W₀'s and lacks spin–orbit coupling. A substrate or a dielectric would narrow the gap, and make donors and acceptors shallower. A carrier spreads over the cell if its mean weight on the outer half of the atoms is over 60% of that on all. A charge that is only such a carrier isn't counted, and a method that doesn't hold a charge has no value for its levels. A defect that is positive at mid-gap acts as a donor, and one that is negative as an acceptor, while a neutral one may still be a deep trap. There two charges are given where a level lies within 0.1 eV, and a neutral defect's spread carrier counts as given up. The screening length is 2π times the in-plane polarisability. One-electron levels are Kohn–Sham eigenvalues above that method's valence band, aligned by the far atoms with no charge correction. They're among the ten bands on either side of the last filled one, less those that spread over the cell. Without spin or spin–orbit coupling each holds two electrons. HSE06's solid reservoirs have r²SCAN+rVV10's cells, which are scaled to its own minimum unless they hold layers, chains or molecules. In a limit that is rich in one of the host's elements, the monolayer sets the other's, and no further compound is considered. A method in which the monolayer is unstable against its elements has no such limits. Heights count from the bent sheet, and nearest atoms are in Å from the defect's middle, with z along the normal. Moments are Hirshfeld's. A small v is a vacancy.", "notes": ["Ti_Sn(+1) is counted, in r²SCAN+rVV10 and the runs that start from it, with another shape. There: One Ti lies 0.30 Å sideways from a site of Sn, with 6 S at 2.34 (×2), 2.49 (×2) and 2.54 (×2) Å and 3 Sn at 3.41 and 3.54 (×2) Å. Around a taken site of Sn, S–S has closed from 3.61 to 3.08 Å.", "At the charge -2, HSE06 didn't hold a further electron at the defect."], "host_values": {"lattice_constants_Å": {"HSE06": [3.66], "r²SCAN+rVV10": [3.655], "rev-vdW-DF2": [3.683]}, "bonds_in_HSE06_Å": {"Sn–S": [2.56]}, "band_gap_eV": {"HSE06": 2.52, "screened hybrid": 3.58, "r²SCAN+rVV10": 1.95, "rev-vdW-DF2": 1.48, "r²SCAN+rVV10 with spin–orbit coupling": 1.96, "G₀W₀ from r²SCAN, on HSE06's structure": 3.38}, "valence_band_from_the_vacuum_eV": {"HSE06": -7.44, "screened hybrid": -8.03, "r²SCAN+rVV10": -7.11, "rev-vdW-DF2": -6.95, "r²SCAN+rVV10 with spin–orbit coupling": -7.11}, "static_screening_length_in_r²SCAN+rVV10_Å": 46.2, "carriers_trapped_by_the_perfect_sheet": {"about": "In the same cells and methods, the sheet with no defect was searched for a pair of holes or of electrons that traps itself, from joined atoms and broken bonds, and in HSE06 for a single carrier, from a few distortions. A positive depth means that they are lower trapped than in the band, and a negative one that the state is metastable. No barrier to trapping was calculated, and none of this was checked against a measurement.", "states": [{"carriers": "two holes", "structure_in_HSE06": "Of the host's atoms, these have drawn together: S–S from 3.66 to 2.11 Å. Of the host's atoms, these have drawn apart: S–Sn from 2.56 to 3.73 Å and S–Sn from 2.56 to 3.74 Å. The sheet bends by 0.2 Å across the cell.", "transition": "(+2/0)", "above_the_valence_band_eV": {"HSE06": 0.08, "screened hybrid": 0.51, "r²SCAN+rVV10": -0.37}}]}, "formation_energy_eV_per_formula_unit": {"HSE06": -1.36, "r²SCAN+rVV10": -1.38, "rev-vdW-DF2": -1.11}}, "formation_energy_when_neutral_eV": {"from hcp Ti and α-Sn": {"HSE06": -2.46, "r²SCAN+rVV10": -2.32, "rev-vdW-DF2": -2.19}, "on the two limits": "They are lower bounds, since a guest's own compounds with the host's elements may form first, which can raise them by several eV.", "Sn-rich, with Ti from hcp Ti": {"HSE06": -2.46, "r²SCAN+rVV10": -2.32, "rev-vdW-DF2": -2.19}, "S-rich, with Ti from hcp Ti": {"HSE06": -3.82, "r²SCAN+rVV10": -3.7, "rev-vdW-DF2": -3.29}}, "charge_with_the_Fermi_level_at_mid_gap": {"HSE06": "0", "screened hybrid": "0", "r²SCAN+rVV10": "0", "rev-vdW-DF2": "0"}, "charges_stable_within_the_gap": {"HSE06": [2, 0, -1], "screened hybrid": [2, 0, -1]}, "charge_transition_levels": [{"transition": "(+2/+1)", "from_the_vacuum_eV": {"HSE06": -6.82, "screened hybrid": -6.85, "r²SCAN+rVV10": -6.89, "rev-vdW-DF2": -6.78, "r²SCAN+rVV10 with spin–orbit coupling": -6.89}, "above_the_valence_band_eV": {"HSE06": 0.62, "screened hybrid": 1.17, "r²SCAN+rVV10": 0.22, "rev-vdW-DF2": 0.17, "r²SCAN+rVV10 with spin–orbit coupling": 0.22}, "below_the_conduction_band_eV": {"HSE06": 1.9, "screened hybrid": 2.41, "r²SCAN+rVV10": 1.73, "rev-vdW-DF2": 1.32, "r²SCAN+rVV10 with spin–orbit coupling": 1.73}, "notes_on_the_results": {"caution": ["At the charge +1, r²SCAN+rVV10 has another shape or spin than HSE06, and rev-vdW-DF2 starts from that. In HSE06 the charge +1 is never the lowest (negative U)."]}}, {"transition": "(+1/0)", "caution": "Some of these results are doubtful; see the notes after them.", "from_the_vacuum_eV": {"HSE06": -7.22, "screened hybrid": -7.47, "r²SCAN+rVV10": -7.39, "rev-vdW-DF2": -7.27, "r²SCAN+rVV10 with spin–orbit coupling": -7.39}, "above_the_valence_band_eV": {"HSE06": 0.22, "screened hybrid": 0.55, "r²SCAN+rVV10": -0.28, "rev-vdW-DF2": -0.33, "r²SCAN+rVV10 with spin–orbit coupling": -0.28}, "below_the_conduction_band_eV": {"HSE06": 2.3, "screened hybrid": 3.03, "r²SCAN+rVV10": 2.23, "rev-vdW-DF2": 1.81, "r²SCAN+rVV10 with spin–orbit coupling": 2.23}, "notes_on_the_results": {"caution": ["In HSE06 and the screened hybrid the perfect sheet's own level for trapped holes is deeper than this one or within 0.2 eV of it, so in this step the defect holds them little better, if at all. At the charge +1, r²SCAN+rVV10 has another shape or spin than HSE06, and rev-vdW-DF2 starts from that. In HSE06 the charge +1 is never the lowest (negative U)."]}}, {"transition": "(0/-1)", "from_the_vacuum_eV": {"HSE06": -5.5, "screened hybrid": -5.52, "r²SCAN+rVV10": -5.34, "rev-vdW-DF2": -5.42, "r²SCAN+rVV10 with spin–orbit coupling": -5.34}, "above_the_valence_band_eV": {"HSE06": 1.95, "screened hybrid": 2.51, "r²SCAN+rVV10": 1.77, "rev-vdW-DF2": 1.52, "r²SCAN+rVV10 with spin–orbit coupling": 1.77}, "below_the_conduction_band_eV": {"HSE06": 0.58, "screened hybrid": 1.08, "r²SCAN+rVV10": 0.18, "rev-vdW-DF2": -0.04, "r²SCAN+rVV10 with spin–orbit coupling": 0.18}}, {"transition": "(+2/0)", "from_the_vacuum_eV": {"HSE06": -7.02, "screened hybrid": -7.16, "r²SCAN+rVV10": -7.14, "rev-vdW-DF2": -7.03, "r²SCAN+rVV10 with spin–orbit coupling": -7.14}, "above_the_valence_band_eV": {"HSE06": 0.42, "screened hybrid": 0.86, "r²SCAN+rVV10": -0.03, "rev-vdW-DF2": -0.08, "r²SCAN+rVV10 with spin–orbit coupling": -0.03}, "below_the_conduction_band_eV": {"HSE06": 2.1, "screened hybrid": 2.72, "r²SCAN+rVV10": 1.98, "rev-vdW-DF2": 1.56, "r²SCAN+rVV10 with spin–orbit coupling": 1.98}}], "agreement_of_the_methods": "HSE06, r²SCAN+rVV10 and rev-vdW-DF2 agree on the sign of the formation energy from the elements, and span 0.27 eV, or 11% of the largest. HSE06, screened hybrid, r²SCAN+rVV10 and rev-vdW-DF2 agree on its charge at mid-gap. From the vacuum, the 4 functionals' (+2/+1) levels span 0.11 eV, or 4% of HSE06's gap. From the vacuum, the 4 functionals' (+1/0) levels span 0.25 eV, or 10% of HSE06's gap. From the vacuum, the 4 functionals' (0/-1) levels span 0.18 eV, or 7% of HSE06's gap. From the vacuum, the 4 functionals' (+2/0) levels span 0.14 eV, or 6% of HSE06's gap.", "states": [{"charge": 2, "method": "HSE06", "net_spin_μB": 0, "structure": "One Ti lies 0.17 Å along the normal and 0.06 Å sideways from a site of Sn, with 6 S at 2.34 (×2), 2.44 (×2) and 2.50 (×2) Å. Of the host's atoms, these have drawn together: S–S from 3.66 to 2.05 Å. Of the host's atoms, these have drawn apart: S–Sn from 2.56 to 3.65 Å and S–Sn from 2.56 to 3.66 Å.", "Bader_charges_e": ["Ti +1.92"], "one_electron_levels_in_the_gap_eV": {"HSE06": ["2.09: empty, 45% on S, 31% on Ti, 23% on Sn", "2.18: empty, 46% on S, 30% on Ti, 24% on Sn"], "r²SCAN+rVV10 with spin–orbit coupling": ["1.46 (×2): empty", "1.52 (×2): empty", "1.88 (×2): empty"]}, "charge_correction_eV": 2.37, "nearest_atoms": ["Ti 0.00 0.00 -0.22", "S -0.54 1.49 1.64", "S -1.56 -0.28 1.64", "S 1.65 1.13 -1.43", "S -0.16 -1.99 -1.44", "S 1.71 -0.99 1.32", "S -1.88 1.09 -1.47", "Sn 1.82 -3.14 0.00", "Sn 3.63 0.00 0.00", "Sn -3.76 0.15 -0.03", "Sn -2.01 3.18 -0.02", "Sn -1.90 -3.38 -0.28", "Sn 1.98 3.33 -0.27"], "next_states_found": [{"higher_by_eV": {"HSE06": 0.69}, "net_spin_μB": 0, "structure": "One Ti lies 0.54 Å sideways from a site of Sn, with 6 S at 2.26 (×2), 2.45 (×2) and 2.52 (×2) Å and 3 Sn at 3.25 and 3.51 (×2) Å. Around a taken site of Sn, S–S has closed from 3.66 to 3.18 Å and S–S has closed from 3.66 to 3.20 Å. Of the host's atoms, these have drawn together: S–S from 3.59 to 2.14 Å. The sheet bends by 0.2 Å across the cell."}]}, {"charge": 1, "method": "HSE06", "net_spin_μB": 1, "structure": "One Ti lies 0.09 Å along the normal and 0.05 Å sideways from a site of Sn, with 6 S at 2.45 (×2), 2.48 (×2), 2.50 and 2.55 Å. Of the host's atoms, these have drawn together: S–S from 3.66 to 2.06 Å. Of the host's atoms, these have drawn apart: S–Sn from 2.56 to 3.70 Å and S–Sn from 2.56 to 3.71 Å.", "largest_moments_μB": ["Ti 0.83"], "Bader_charges_e": ["Ti +1.75"], "one_electron_levels_in_the_gap_eV": {"HSE06": ["0.09: up, filled, 92% on S, 7% on Sn", "0.89: up, filled, 65% on Ti, 27% on S, 9% on Sn", "0.09: down, filled, 92% on S, 7% on Sn"], "r²SCAN+rVV10 with spin–orbit coupling": ["0.44: empty", "1.50 (×3): empty", "1.53: empty", "1.91 (×2): empty"]}, "charge_correction_eV": 0.59, "nearest_atoms": ["Ti 0.00 0.00 -0.14", "S -0.60 1.53 1.71", "S -1.63 -0.25 1.71", "S -0.09 -2.05 -1.48", "S 1.74 1.10 -1.47", "S 1.77 -1.02 1.31", "S -1.90 1.10 -1.43", "Sn 1.81 -3.12 -0.07", "Sn 3.61 0.00 -0.07", "Sn -2.01 3.15 0.01", "Sn -3.73 0.17 0.02", "Sn -1.84 -3.36 -0.29", "Sn 1.99 3.27 -0.29"], "next_states_found": [{"higher_by_eV": {"HSE06": 0.19}, "net_spin_μB": 1, "structure": "One Ti lies 0.31 Å sideways from a site of Sn, with 6 S at 2.33 (×2), 2.49 (×2) and 2.52 (×2) Å and 3 Sn at 3.39 and 3.54 (×2) Å. Around a taken site of Sn, S–S has closed from 3.59 to 2.99 Å."}, {"higher_by_eV": {"HSE06": 0.38}, "net_spin_μB": 1, "structure": "One Ti lies 0.31 Å along the normal from a site of Sn, with 6 S at 2.38 (×2), 2.42, 2.46, 2.48 and 2.57 Å. Around a taken site of Sn, S–S has closed from 3.66 to 2.87 Å."}]}, {"charge": 0, "method": "HSE06", "net_spin_μB": 0, "structure": "One Ti lies 0.15 Å along the normal from a site of Sn, with 6 S at 2.42 (×3) and 2.53 (×3) Å.", "Bader_charges_e": ["Ti +1.99"], "one_electron_levels_in_the_gap_eV": {"HSE06": ["2.18 (×2): empty, 43% on S, 34% on Ti, 23% on Sn"], "r²SCAN+rVV10 with spin–orbit coupling": ["1.58 (×4): empty"]}, "nearest_atoms": ["Ti 0.00 0.00 -0.16", "S -1.77 1.02 -1.45", "S 1.77 1.02 -1.45", "S 0.00 -2.05 -1.45", "S 0.00 2.00 1.38", "S -1.73 -1.00 1.38", "S 1.73 -1.00 1.39", "Sn -1.80 3.15 0.01", "Sn 1.82 -3.14 0.01", "Sn 3.63 -0.01 0.01", "Sn 1.80 3.15 0.01", "Sn -1.82 -3.14 0.01", "Sn -3.63 -0.01 0.01"], "next_states_found": [{"higher_by_eV": {"HSE06": 1.82}, "net_spin_μB": 2, "structure": "One Ti lies 0.16 Å along the normal and 0.06 Å sideways from a site of Sn, with 6 S at 2.42 (×2), 2.50 (×3) and 2.54 Å. Of the host's atoms, these have drawn together: S–S from 3.66 to 2.07 Å. Of the host's atoms, these have drawn apart: S–Sn from 2.56 to 3.65 Å (×2)."}]}, {"charge": -1, "method": "HSE06", "net_spin_μB": 1, "structure": "One Ti lies on a site of Sn, with 6 S at 2.53 Å and 1 Sn at 3.59 Å.", "largest_moments_μB": ["Ti 0.82"], "Bader_charges_e": ["Ti +1.81"], "one_electron_levels_in_the_gap_eV": {"HSE06": ["0.00: up, filled, 94% on S", "0.12: up, filled, 92% on S, 7% on Sn", "1.01: up, filled, 65% on Ti, 26% on S, 8% on Sn", "0.11: down, filled, 92% on S, 7% on Sn"], "r²SCAN+rVV10 with spin–orbit coupling": ["0.03 (×2): filled", "0.11 (×4): filled", "1.45: filled", "1.83: empty"]}, "charge_correction_eV": 0.61, "nearest_atoms": ["Ti 0.00 0.00 0.00", "S 1.81 1.05 -1.40", "S -1.81 -1.04 1.41", "S -0.01 -2.07 -1.44", "S -1.80 1.03 -1.44", "S 1.80 -1.03 1.44", "S 0.01 2.08 1.45", "Sn 1.79 -3.11 0.00", "Sn -1.80 3.11 0.01", "Sn 1.81 3.13 0.02", "Sn -1.82 -3.12 -0.02", "Sn -3.61 -0.01 -0.01", "Sn 3.61 0.01 0.02"]}], "run_times": ["r²SCAN+rVV10 single point in our DFT code (36 atoms): 12 s on 4 vCPUs (AMD EPYC).", "r²SCAN+rVV10 rough relaxations of the search, up to eight in turn, in our DFT code, 19 runs (36 atoms): 34 to 839 s each on 4 vCPUs (AMD EPYC 9755).", "relaxations with a learned potential, and not DFT (36 atoms): 2 s on one shared H100.", "r²SCAN+rVV10 single point in our DFT code, 6 runs (108 atoms): 27 to 172 s each on 16 vCPUs (AMD EPYC, AMD EPYC 9755).", "r²SCAN+rVV10 relaxation in our DFT code, 11 runs (108 atoms): 101 to 268 s each on 16 vCPUs (AMD EPYC 9755, Intel Xeon 6975P-C).", "HSE06 single point in our DFT code (108 atoms): 14 s on one H100.", "HSE06 relaxation in our DFT code, 13 runs (108 atoms): 15 to 41 s each on one H100.", "HSE06 search for a lower electronic state in our DFT code, 4 runs (108 atoms): 31 to 59 s each on one H100.", "r²SCAN+rVV10 search for a lower electronic state in our DFT code, 4 runs (108 atoms): 228 to 690 s each on 16 vCPUs (AMD EPYC 9755).", "screened hybrid single point in our DFT code (108 atoms): 26 s on one H200.", "screened hybrid single point with a search for a lower electronic state in our DFT code, 4 runs (108 atoms): 35 to 155 s each on one H100.", "rev-vdW-DF2 single point in our DFT code (108 atoms): 23 s on 16 vCPUs (AMD EPYC).", "rev-vdW-DF2 relaxation with a search for a lower electronic state in our DFT code, 4 runs (108 atoms): 87 to 286 s each on 16 vCPUs (AMD EPYC 9755).", "r²SCAN+rVV10 spin–orbit single point in our DFT code (108 atoms): 13 s on one H200.", "r²SCAN+rVV10 spin–orbit single point with a search for a lower electronic state in our DFT code, 4 runs (108 atoms): 17 to 50 s each on one H100."]}